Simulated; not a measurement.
{"formula": "Ba4Nd4Zn3PtO15", "space_group": "P6_3mc", "property": "orbital make-up of the electronic states", "method": {"name": "r²SCAN, with Löwdin's projections of the states", "program": "our DFT code", "known_error": "In our tests on 61 crystals, our DFT code and VASP agreed within 0.05 eV on a centre and 1 point on a share nine times in ten, but another choice of orbitals often changes a share by 10 to 60% of itself, and typically moves a centre by 0.1 eV, or by 0.3 for an early metal's d and 0.7 for a metal's p."}, "notes": ["Our DFT code projects the states on free atoms' orbitals, made orthogonal by Löwdin's method, and our own script averages over energy, so counts and shares are approximate.", "A shell's centre is the mean energy of the middle 80% of its filled states, over all its element's atoms, and its marks are the means around their 10% and 90% points. Its count includes its share of the bonds, so a formally empty shell has one too.", "What a shell has below the lowest energy that is counted, as in the 2s bands of N, O and F, is left out, so its count can be short.", "In our tests against measurement (in arXiv:1505.05245 and arXiv:2007.11150), r²SCAN put the d states of Zn and Cd 1.6 to 3.2 eV too high.", "Energies are from the valence-band top, and states are counted down to −12 eV, or −17 for Ba 5p and Zn 3d. A shell may have gaps between its marks, so its centre is a mean and needn't be a level. Weight in a distant band can pull a mark far out, and the centre too.", "The shares of the highest filled and the lowest empty state are means over any states that are degenerate with them. Those within 0.3 eV can differ, since a flatter band nearby can outweigh that state.", "The rest of the states lies in shells that aren't named, such as most elements' outer s, or in no orbital, as between the atoms. Most metals' empty p shells aren't projected on, so their neighbours' counts and shares take in part of that weight.", "The empty d shell of Ba is projected on for the shares, and not for the counts.", "The d shells of Ba and Nd are wide enough to take in part of the neighbours' states, so their weight in the filled states can be too high.", "These states are calculated without spin–orbit coupling, which would split Ba 5p and Pt 5d.", "The remaining notes are on the crystal's structure and ground state.", "Nd is calculated as trivalent, with its 4f electrons held in the core, so their moment and levels are left out. Its PAW file is pslibrary's, regenerated with an added f projector that was set by agreement with VASP.", "The gap in r²SCAN is usually too narrow, but the 4f levels that are left out, above all Pr's and Tb's, can really lie inside a wide gap, and make the real one narrower still.", "With spin–orbit coupling a gap in r²SCAN is usually too narrow, so it needn't be nearer the real one than the gap without.", "The ground state's values with spin–orbit coupling are our DFT code's without it, plus the changes that VASP finds in r²SCAN, since our DFT code can't add it with our PAW files that hold 4f electrons in the core."], "caution": "The crystal's structure or ground state is in some doubt; see the notes after the results.", "values": {"filled_shells": {"Ba 5p": {"electrons_per_atom": 5.9, "centre_eV": -11.36, "lower_mark_eV": -11.7, "upper_mark_eV": -10.6}, "Nd 5d": {"electrons_per_atom": 1.3, "centre_eV": -2.86, "lower_mark_eV": -5.7, "upper_mark_eV": -1.3}, "Zn 3d": {"electrons_per_atom": 9.9, "centre_eV": -5.09, "lower_mark_eV": -5.6, "upper_mark_eV": -2.6}, "Pt 5d": {"electrons_per_atom": 7.6, "centre_eV": -3.55, "lower_mark_eV": -6.0, "upper_mark_eV": -0.1}, "O 2p": {"electrons_per_atom": 5.1, "centre_eV": -2.21, "lower_mark_eV": -5.0, "upper_mark_eV": -0.7}}, "shares_within_0.3_eV_of_the_valence_band_top_percent": {"O 2p": 57, "Pt 5d": 35, "Ba 5d": 3, "Nd 5d": 2, "Zn 3d": 1, "the rest": 3}, "shares_within_0.3_eV_of_the_conduction_band_bottom_percent": {"Pt 5d": 41, "O 2p": 36, "Nd 5d": 7, "Ba 5d": 3, "the rest": 13}, "shares_of_the_highest_filled_state_percent": {"O 2p": 59, "Pt 5d": 34, "Ba 5d": 2, "Nd 5d": 1, "Zn 3d": 1, "the rest": 3}, "shares_of_the_lowest_empty_state_percent": {"Pt 5d": 37, "O 2p": 30, "Nd 5d": 15, "Ba 5d": 3, "the rest": 15}}, "structure": {"cell": {"a": 11.748, "c": 6.8}, "sites": [["Ba", "2b", "1/3", "2/3", 0], ["Ba", "6c", 0.1726, 0.8274, 0.3161], ["Nd", "2a", 0, 0, 0.4928], ["Nd", "6c", 0.4767, 0.5233, 0.6621], ["Zn", "6c", 0.1716, 0.8284, 0.8325], ["Pt", "2b", "1/3", "2/3", 0.4761], ["O", "6c", 0.0844, 0.9156, 0.7248], ["O", "6c", 0.251, 0.749, 0.6477], ["O", "6c", 0.4161, 0.5839, 0.3161], ["O", "12d", 0.0577, 0.3943, 0.9601]], "relaxed_in": "r²SCAN", "starting_structure": "a measured one from the Crystallography Open Database"}, "ground_state": {"method": "r²SCAN", "program": "our DFT code", "energy_above_hull_meV_per_atom": 0, "magnetic_order_without_4f_moments": "none"}, "notes_on_the_results": {"notes": ["The highest energy at which Ba 5p holds most of the states is −11.08 eV, and the next band begins 4.80 eV above that.", "The remaining notes are on the crystal's structure and ground state.", "The ground state's band edges weren't searched for again with spin–orbit coupling, so its gap with that may be too wide."]}, "run_times": {"this_property": ["Our DFT code, r²SCAN single point with density of states, 2 runs (54 atoms, 36 k-points, 288-point k-mesh for the density of states): 5.7 to 10 min each on 16 vCPUs (AMD EPYC).", "Of these, the runs added for the analysis of the shells (methods run: r²SCAN) used 2.7 vCPU-hours.", "Of these, the runs added for the analysis of the band edges (methods run: r²SCAN) used 91 vCPU-minutes.", "A calculation may also rest on runs that weren't added for it."]}}